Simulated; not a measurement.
{"formula": "GaTaO4", "space_group": "Cmmm", "property": "lattice thermal conductivity", "of": {"temperature_K": 300}, "method": {"name": "the phonons' Boltzmann equation with three-phonon, four-phonon and isotope scattering, and wave-like tunnelling between branches, on forces from r²SCAN", "program": "The DFT code, phono3py 4.13 and FourPhonon 1.3, with our own scripts for the force constants", "known_error": "In our test of r²SCAN near 300 K on 44 crystals that are bonded in three dimensions, it lay typically 13% above single crystals' measured values and 50% above polycrystals', and one in ten was off by a factor of 2."}, "notes": ["The crystal is taken as perfectly ordered, and any mixing of its elements on one kind of site, as in a solid solution, would usually lower the conductivity, and greatly if their masses differ widely.", "The conductivity is a mean over directions, for the perfect lattice as it is at 0 K, whether or not that survives to this temperature.", "The force constants were fitted to the forces in 156 randomly displaced supercells, with Born charges found by perturbation theory with r²SCAN.", "The strongest bonds set the cubic forces' share, which says little of a loosely held atom.", "The carriers' medians are weighted by the heat that each mode carries, and that of the free path needn't be the product of the other two. These medians follow whichever modes still carry the heat, so more scattering can raise them.", "The carriers' speed along a direction is only its part that way, and the figures that name no direction are of the mean.", "Branches are counted from the lowest at each wavevector.", "The phonons' mesh has 2,142 wavevectors, and a listed mode's share of the heat is that of all its equivalent wavevectors together. The modes nearest Γ also stand for the longer waves that the mesh misses, so their shares, and those of the lowest frequencies, depend on the mesh.", "Tunnelling between branches is in the conductivity, and is left out of the shares of the heat and of the medians.", "The grains' walls are taken to scatter every phonon. The values by axis within one grain have the bulk crystal's tunnelling.", "An element's sites are numbered in the order in which the structure lists them.", "Wavevectors q are in the reciprocal axes of the conventional cell.", "The values leave out spin–orbit coupling.", "The remaining notes are on the crystal's structure and ground state.", "The gap in r²SCAN is typically 20 to 30% too narrow, by our tests."], "caution": "The crystal's structure or ground state is in some doubt; see the notes after the results.", "values": {"conductivity_W_per_m_K": 15, "conductivity_by_axis_W_per_m_K": {"a": 14, "b": 6.9, "c": 23}, "isotopically_pure_conductivity_W_per_m_K": 15, "conductivity_in_100_nm_grains_W_per_m_K": 9.8, "conductivity_by_axis_within_one_100_nm_grain_W_per_m_K": {"a": 8.6, "b": 4.6, "c": 16}, "frequency_below_which_heat_is_carried_in_100_nm_grains_cm-1": {"50%": 123, "90%": 309}, "percent_of_heat_by_the_lowest_three_branches_in_100_nm_grains": 61, "lattice_thermal_diffusivity_mm2_per_s": 5.2, "isochoric_heat_capacity_MJ_per_m3_K": 2.84, "heat_carriers": {"median_free_path_nm": 25, "median_speed_km_per_s": 3.7, "median_lifetime_ps": 6.1, "percent_of_heat_capacity_that_carries_half_the_heat": 1.8}, "heat_carriers_along_the_best_direction": {"median_speed_km_per_s": 3.4, "median_lifetime_ps": 4.8, "percent_of_heat_capacity_that_carries_half_the_heat": 1.7}, "heat_carriers_along_the_worst_direction": {"median_speed_km_per_s": 2.4, "median_lifetime_ps": 5.3, "percent_of_heat_capacity_that_carries_half_the_heat": 0.78}, "frequency_below_which_heat_is_carried_cm-1": {"50%": 87, "90%": 272}, "percent_of_heat_by_frequency_cm-1": {"0 to 50": 21, "50 to 100": 34, "100 to 150": 16, "150 to 200": 11, "200 to 250": 5, "250 to 300": 5, "300 to 350": 3, "over 350": 5}, "percent_of_heat_by_branch": {"1": 21, "2": 28, "3": 24, "4": 9, "5": 5, "6": 3, "7 to 18": 11}, "modes_that_carry_the_most_heat": [{"branch": 3, "at": "q = (0, 0, 1/17)", "equivalent_wavevectors": 2, "frequency_cm-1": 53, "speed_km_per_s": 8.1, "lifetime_ps": 54, "percent_of_heat": 2.7}, {"branch": 2, "at": "q = (0, 0, 1/17)", "equivalent_wavevectors": 2, "frequency_cm-1": 26, "speed_km_per_s": 3.7, "lifetime_ps": 240, "percent_of_heat": 2.6}, {"branch": 3, "at": "q = (1/9, 0, 0)", "equivalent_wavevectors": 2, "frequency_cm-1": 48, "speed_km_per_s": 8.2, "lifetime_ps": 53, "percent_of_heat": 2.3}, {"branch": 1, "at": "q = (1/9, 0, 1/17)", "equivalent_wavevectors": 4, "frequency_cm-1": 29, "speed_km_per_s": 3.5, "lifetime_ps": 150, "percent_of_heat": 2.2}, {"branch": 3, "at": "q = (1/9, 1/7, 0)", "equivalent_wavevectors": 4, "frequency_cm-1": 53, "speed_km_per_s": 6.8, "lifetime_ps": 34, "percent_of_heat": 2.1}, {"branch": 1, "at": "q = (1/9, 0, 0)", "equivalent_wavevectors": 2, "frequency_cm-1": 14, "speed_km_per_s": 2.4, "lifetime_ps": 540, "percent_of_heat": 2.0}, {"branch": 3, "at": "q = (1/9, 0, 1/17)", "equivalent_wavevectors": 4, "frequency_cm-1": 63, "speed_km_per_s": 7.1, "lifetime_ps": 29, "percent_of_heat": 1.9}, {"branch": 3, "at": "q = (1/9, 1/7, 1/17)", "equivalent_wavevectors": 8, "frequency_cm-1": 73, "speed_km_per_s": 6.6, "lifetime_ps": 18, "percent_of_heat": 1.8}], "heat_capacity_weighted_anharmonic_linewidth_percent_of_frequency": 2.5, "cubic_forces_at_classical_thermal_displacements_percent_of_harmonic": 13, "four_phonon_percent_of_heat_carrying_phonons_scattering": 9, "tunnelling_percent_of_conductivity": 3}, "structure": {"cell": {"a": 6.472, "b": 6.667, "c": 3.025}, "sites": [["Ga", "2a", 0, 0, 0], ["Ta", "2c", 0.5, 0, 0.5], ["O", "4h", 0.1956, 0, 0.5], ["O", "4i", 0, 0.3061, 0]], "relaxed_in": "r²SCAN", "starting_structure": "a calculated one from the Alexandria database"}, "ground_state": {"method": "r²SCAN", "program": "dft", "energy_above_hull_meV_per_atom": 30, "magnetic_order": "none"}, "notes_on_the_results": {"notes": ["The conductivity would be 11% higher without four-phonon scattering, and unchanged in the relaxation-time approximation.", "Our own correction for the longest sound waves, which phono3py's mesh samples poorly, gives 10% of the conductivity.", "Tunnelling isn't calculated again for the mean values without four-phonon scattering, with one isotope of each element and in grains, but is held at 0.40 W/(m K).", "By the fitted force constants, the lowest optical mode at Γ is 95 cm⁻¹, moving the atoms mostly along c, with 41% of its kinetic energy on Ta, 40% on Ga and 20% on O (16% on O1); and the lowest mode of the waves that double the cell, at q = (1, 0, 1/2), is 37 cm⁻¹, moving the atoms mostly along b, with 92% of its kinetic energy on Ta. Under 40 cm⁻¹ the fit can be off by tens of cm⁻¹, and can hide a weak instability.", "A separate calculation of its harmonic spectrum, by frozen waves, found no imaginary mode at its own wavevectors.", "The remaining notes are on the crystal's structure and ground state.", "The crystal lies 30 meV per atom above another structure of this formula, one built by analogy with a form of InTaO₄, in space group P2/c."]}, "run_times": {"this_property": ["Drawing of randomly displaced supercells: 1 s on 4 vCPUs (Intel Xeon).", "r²SCAN single point, 160 runs: from 6 s (18 atoms, 12 k-points) to 24 s (30 atoms, 3×3×3 k-mesh) on 4 vCPUs (AMD EPYC), summing to 31 min.", "r²SCAN DFPT permittivity and Born charges with their ground state (6 atoms, 216 k-points, further k-points of its own for the field's response): 18 s on 4 vCPUs (AMD EPYC).", "phono3py and FourPhonon, phonon Boltzmann transport with three-phonon scattering and randomly sampled four-phonon processes, after a fit of force constants to given forces (6 atoms, 2,142 three-phonon q-points): 4.2 min on 16 vCPUs (AMD EPYC).", "Together these used 3.2 vCPU-hours."]}}